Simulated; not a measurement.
{"formula": "La7Co2Sn3", "space_group": "Cmmm", "property": "Mössbauer parameters", "of": {"nucleus": "119Sn"}, "method": {"name": "r²SCAN", "program": "dft", "known_error": "In our tests its isomer shifts missed 27 measured ones by 0.12 mm/s on average, and its splittings were typically a quarter off, and too large for tin(II)."}, "notes": ["The parameters are for atoms at rest. Velocities are for the γ ray of 23.87 keV. The splitting has the sign of eQVzz, for the excited level's tabulated quadrupole moment Q of −132 mb (Stone, IAEA, INDC(NDS)-0833, 2021). A site's number counts its element's sites in the structure's order.", "The isomer shift is against CaSnO₃ or SnO₂, from the density at the nucleus by a straight line that is fitted to the measured shifts of 27 sites. How well it ranks similar crystals hasn't been tested.", "Spin–orbit coupling is left out, which can move the gradients at and beside Sn. In our tests it moved some heavy elements' by next to nothing, and Bi's in Bi₂Se₃ by over half.", "Where the asymmetry is near 1, the signs and Vzz's axis say little.", "The remaining notes are on the crystal's structure and ground state.", "r²SCAN puts the magnetic metals Cr, Fe and Co too low in energy beside many of their compounds, so one that has been made can seem unstable, most of all where that element is among its competing phases."], "values": {"sites": {"Sn1": {"isomer_shift_mm_per_s": 1.81, "quadrupole_splitting_mm_per_s": -0.18, "Vzz_1e21_V_per_m2": 2.09, "asymmetry": 0.65, "Vzz_axis": "along b"}, "Sn2": {"isomer_shift_mm_per_s": 1.9, "quadrupole_splitting_mm_per_s": 0.22, "Vzz_1e21_V_per_m2": 2.27, "asymmetry": 0.99}}, "mean_isomer_shift_mm_per_s": 1.87}, "structure": {"cell": {"a": 5.231, "b": 27.361, "c": 4.962}, "sites": [["La", "2a", 0, 0, 0], ["La", "4i", 0, 0.2097, 0], ["La", "4i", 0, 0.3959, 0], ["La", "4j", 0, 0.0984, 0.5], ["Co", "4i", 0, 0.102, 0], ["Sn", "2c", 0.5, 0, 0.5], ["Sn", "4j", 0, 0.3104, 0.5]], "relaxed_in": "r²SCAN", "starting_structure": "a calculated one from the Alexandria database"}, "ground_state": {"method": "r²SCAN", "program": "dft", "energy_above_hull_meV_per_atom": 84, "magnetic_order": "none"}, "notes_on_the_results": {"notes": ["At Sn2 the asymmetry is so near 1 that the quadrupole splitting and Vzz have no sign.", "By Löwdin's projections, Sn1's valence shell holds 1.45 s and 3.23 p electrons, of which the p orbital along the axis of Vzz holds 1.07 electrons, and the two across it 1.08 each on average; Sn2's valence shell holds 1.45 s and 3.08 p electrons, of which the p orbital along the axis of Vzz holds 1.00 electrons, and the two across it 1.04 each on average. These counts move charge from anions to cations, so they compare only between sites with like neighbours, and to about 0.03 electron. In our tests an imbalance of under 0.2 electron followed the gradient poorly. In a few test crystals an s electron was worth about +3.6 mm/s of shift, and a p electron −0.4."]}, "run_times": {"this_property": ["r²SCAN single point with electric field gradients, 2 runs (12 atoms): 13 s (528 k-points) and 20 s (240 k-points) on 16 vCPUs (AMD EPYC).", "r²SCAN single point (12 atoms, 240 k-points): 32 s on 16 vCPUs (Intel Xeon).", "Together these used 17 vCPU-minutes."]}}